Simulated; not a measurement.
{"formula": "Nb2RuPtSn2", "space_group": "I-42d", "property": "effective masses", "method": {"name": "r²SCAN without spin–orbit coupling or phonons, as the bare bands' conductivity masses, averaged over each edge's carriers at 300 K", "program": "The DFT code and BoltzTraP2 26.3.1", "known_error": "We have no test on the edges of a gap that may lie between d levels, whose masses depend strongly on the functional."}, "notes": ["A carrier's mass is the harmonic mean over directions.", "The distance to the next band is the least at one k-point, among the states within 0.1 eV of the edge.", "Spin–orbit coupling on its heavy atoms can change the masses markedly.", "Spin–orbit coupling splits a degenerate valence top, and can make the holes' density-of-states mass lighter.", "Coordinates of k are in the reciprocal axes of the conventional cell.", "The remaining notes are on the crystal's structure and ground state.", "In an intermetallic compound, boride, carbide or silicide of a transition metal, the gap in r²SCAN can be too wide as well as too narrow."], "values": {"electron_mass_mₑ": 0.29, "electron_masses_by_direction_mₑ": {"in the ab plane": 0.29, "along c": 0.27}, "electron_density_of_states_mass_mₑ": 0.67, "effective_density_of_conduction_states_at_300_K_per_cm3": 1.4e+19, "conduction_bottom_at": "zone-boundary point k = (0, 0, 1)", "distance_to_the_next_conduction_band_eV": 0.0, "hole_mass_mₑ": 1.2, "hole_masses_by_direction_mₑ": {"in the ab plane": 0.9, "along c": 4.6}, "hole_density_of_states_mass_mₑ": 3.9, "effective_density_of_valence_states_at_300_K_per_cm3": 2e+20, "valence_top_at": "zone-boundary point k = (0.5, 0.5, 0)", "distance_to_the_next_valence_band_eV": 0.0}, "structure": {"cell": {"a": 6.215, "c": 12.394}, "sites": [["Nb", "8d", 0.241, 0.25, 0.125], ["Ru", "4a", 0, 0, 0], ["Pt", "4b", 0, 0, 0.5], ["Sn", "8d", 0.7531, 0.25, 0.125]], "relaxed_in": "r²SCAN", "starting_structure": "a calculated one from the Open Quantum Materials Database"}, "ground_state": {"method": "r²SCAN", "program": "dft", "energy_above_hull_meV_per_atom": 0, "magnetic_order": "none"}, "notes_on_the_results": {"notes": ["Two bands meet at the conduction bottom.", "Two bands meet at the valence top."]}, "run_times": {"this_property": ["r²SCAN single point with band energies, 2 runs (12 atoms, 5×5×5 k-mesh): 20 s (bands at 1 k-point) and 24 s (bands at 30 k-points) on 4 vCPUs (AMD EPYC).", "r²SCAN single point with band energies, 5 runs (12 atoms, 5×5×5 k-mesh): from 18 s (bands at 216 k-points) to 32 s (bands at 320 k-points) on 16 vCPUs (AMD EPYC), summing to 2.2 min.", "BoltzTraP2, band interpolation and Boltzmann transport (12 atoms, 11 bands, 643 irreducible k-points): 24 s on 4 vCPUs (AMD EPYC).", "Together these used 40 vCPU-minutes."]}}